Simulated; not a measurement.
{"formula": "MgNi4O5(O2)2", "space_group": "P2/c", "property": "effective masses", "method": {"name": "r²SCAN+U without spin–orbit coupling or phonons, as the bare bands' conductivity masses, averaged over each edge's carriers at 300 K", "program": "The DFT code and BoltzTraP2 26.3.1", "known_error": "We have no test on magnets, whose masses depend strongly on the functional and the U."}, "notes": ["A carrier's mass is the harmonic mean over directions.", "The distance to the next band is the least at one k-point, among the states within 0.1 eV of the edge.", "A density-of-states mass is that of one band with both spins which would hold as many carriers.", "The moments are held in their order, which a real crystal may have lost at 300 K. Another order, even of nearly the same energy, can halve or double a heavy mass.", "These masses can depend strongly on the U, and with the same U two codes differed by a quarter in one of our tests. Real carriers in such a crystal may hop as small polarons, which are left out.", "Coordinates of k are in the reciprocal axes of the conventional cell.", "The remaining notes are on the crystal's structure and ground state.", "In our tests on oxides, the gap in r²SCAN with a U missed measured ones by 0.5 eV on average, and was about as often too wide as too narrow.", "r²SCAN+U can choose the wrong magnetic order, or give one to a crystal that really has none."], "caution": "Some of these results are doubtful; see the notes after them.", "values": {"electron_mass_mₑ": 1.7, "electron_masses_by_direction_mₑ": {"at 7° from a": 0.85, "at 7° from the normal to the ab plane": 1.8, "along b": 19}, "electron_density_of_states_mass_mₑ": 2.5, "effective_density_of_conduction_states_at_300_K_per_cm3": 9.8e+19, "conduction_bottom_at": "zone-boundary point k = (0.5, 0, 0)", "distance_to_the_next_conduction_band_of_its_spin_eV": 0.0, "distance_to_the_conduction_bottom_of_the_other_spin_eV": 0.46, "hole_mass_mₑ": 1.0, "hole_masses_by_direction_mₑ": {"at 16° from the normal to the ab plane": 0.39, "at 16° from a": 3.1, "along b": 13}, "hole_density_of_states_mass_mₑ": 1.3, "effective_density_of_valence_states_at_300_K_per_cm3": 3.9e+19, "valence_top_at": "Γ", "distance_to_the_next_valence_band_of_its_spin_eV": 0.23, "distance_to_the_valence_top_of_the_other_spin_eV": 0.92}, "structure": {"cell": {"a": 7.898, "b": 5.373, "c": 11.303, "beta": 132.33}, "sites": [["Mg", "2e", 0, 0.2253, 0.25], ["Ni", "4g", 0.2081, 0.4841, 0.0436], ["Ni", "4g", 0.359, 0.3994, 0.8445], ["O", "2f", 0.5, 0.5448, 0.25], ["O", "4g", 0.0912, 0.4302, 0.1424], ["O", "4g", 0.1883, 0.1373, 0.967], ["O", "4g", 0.222, 0.115, 0.8675], ["O", "4g", 0.3117, 0.3754, 0.4544]], "relaxed_in": "r²SCAN+U (U = 2.4 eV on Ni)", "starting_structure": "a calculated one from the Alexandria database"}, "ground_state": {"method": "r²SCAN+U", "program": "dft", "energy_above_hull_meV_per_atom": 225, "magnetic_order": "ferromagnetic"}, "notes_on_the_results": {"notes": ["The gap of these bands, 0.31 eV, is well under HSE06's, 1.56, but HSE06 can overstate the gaps of such compounds, so either may be the nearer.", "The real crystal may be a metal, without these band edges.", "The remaining notes are on the crystal's structure and ground state.", "The crystal's relaxation moved far from the starting structure.", "The gap depends on the magnetic order: on the k-points of the final runs in r²SCAN+U, an order with opposed spins at +15.0 meV per Ni has a gap about 0.8 eV wider than the given order's."]}, "run_times": {"this_property": ["r²SCAN+U single point with band energies, 8 runs (28 atoms, 120 k-points, spin-polarised): from 39 s (bands at 46 k-points) to 97 s (bands at 160 k-points) on 16 vCPUs, summing to 11 min.", "BoltzTraP2, band interpolation and Boltzmann transport (28 atoms, 8 bands, 819 irreducible k-points): 22 s on 4 vCPUs (AMD EPYC).", "Together these used 3.0 vCPU-hours."]}}